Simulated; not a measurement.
{"formula": "Na2TlSbBr6", "space_group": "R3", "property": "refractive index and optical absorption", "method": {"name": "r²SCAN+rVV10 by independent particles, moved to HSE06's gap, without excitons, local fields, phonons or spin–orbit coupling", "program": "dft", "known_error": "In our tests on 54 crystals with direct gaps over 1.2 eV, it missed the refractive index measured below the gap by 3% on average, while Abbe numbers were about a quarter too high, and absorption near the edge was often only half the measured."}, "notes": ["The onsets share the error of HSE06's gap. In our tests on ten halides of Tl or Pb, HSE06 without spin–orbit coupling missed the measured gap by 0.3 eV on average, either way.", "In our tests on five halides of Tl or Pb, HSE06's gap with the coupling was 0.4 to 1.0 eV narrower than the measured one.", "The remaining notes are on the crystal's structure and ground state.", "Without spin–orbit coupling, the gap in r²SCAN+rVV10 of a halide of Tl or Pb is typically about 10% too narrow.", "With spin–orbit coupling a gap in r²SCAN+rVV10 is usually too narrow, so it needn't be nearer the real one than the gap without."], "caution": "Some of these results are doubtful; see the notes after them.", "structure": {"cell": {"a": 7.452, "c": 20.242}, "sites": [["Na", "3a", 0, 0, 0], ["Na", "3a", 0, 0, 0.4799], ["Tl", "3a", 0, 0, 0.1918], ["Sb", "3a", 0, 0, 0.672], ["Br", "9b", 0.0012, 0.3439, 0.4134], ["Br", "9b", 0.0198, 0.6112, 0.2523]], "relaxed_in": "r²SCAN+rVV10", "starting_structure": "a calculated one from the Alexandria database"}, "values": {"refractive_index_at_long_wavelengths": 2.09, "electronic_permittivity": 4.35, "refractive_index_at_589_nm": 2.22, "refractive_index_at_589_nm_by_polarisation": {"across c": 2.22, "along c": 2.21}, "birefringence_at_long_wavelengths": 0.002, "birefringence_at_589_nm": 0.005, "abbe_number": 10, "onset_of_direct_absorption_at_1_per_μm_eV": 3.3, "onset_above_band_gap_eV": 0.07, "onset_of_direct_absorption_at_10_per_μm_eV": 3.54, "direct_absorption_at_589_nm_per_μm": 0, "efficiency_of_an_ideal_solar_cell_0.5_μm_thick_by_direct_absorption_percent": 2.2}, "ground_state": {"method": "r²SCAN+rVV10", "program": "dft", "energy_above_hull_meV_per_atom": 38, "magnetic_order": "none"}, "notes_on_the_results": {"notes": ["Every transition is moved up by 0.42 eV, which makes the least direct gap 3.30 eV, as in HSE06. The band gap in HSE06 is 3.23 eV, and without phonons nothing is absorbed between the two.", "The transition across r²SCAN+rVV10's least direct gap, at Γ, is allowed: its Kane energy 2|p|²/m is 2.36 eV, as a mean over polarisations (3.5 across c and 0.00 along c). That is summed over the 2 transitions within about 0.03 eV of the lowest. Another strong transition lies only 0.14 eV higher, and isn't counted.", "The polarisations' onsets lie close together: their spread, from where one reaches 1 per μm to where all do, is 0.04 eV.", "Up to 10 eV, the mean ε₂, smoothed by 0.1 eV, has peaks of 6.9 at 4.1 eV, 7.0 at 5.4 eV and 2.6 at 7.2 eV.", "Spin–orbit coupling, which is left out, narrows the least direct gap by 0.44 eV, and may move the onsets by as much. A solar cell's efficiency could be far from this one."]}, "run_times": {"this_property": ["HSE06 single point with band energies (10 atoms, 3×3×3 k-mesh, bands at 4 k-points): 68 s on 16 vCPUs (Intel Xeon).", "r²SCAN+rVV10 single point with independent-particle optics (10 atoms, 4×4×4 k-mesh, 101 bands, k·p interpolation between the k-points): 81 s on 4 vCPUs (Intel Xeon).", "r²SCAN+rVV10 single point with independent-particle optics (10 atoms, 4×4×4 k-mesh, 1 k-point for the optics, 24 empty bands): 1.9 min on 4 vCPUs (Intel Xeon).", "Together these used 31 vCPU-minutes."]}}